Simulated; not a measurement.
{"material": "amorphous SiO₂/largely crystalline HfO₂ with an oxide layer of 75% Ce and 25% Gd", "family": "dipole layers between amorphous silica and largely crystalline hafnia", "design": {"dopant": "Ce", "codopant": "Gd", "share": 25}, "added_cations_1e14_per_cm2": {"Ce": 5.44, "Gd": 1.81}, "method": "Learned potentials made this structure. NEP89 quenched the two films, and PET-MAD relaxed them, and then, with every mass set to 25 u, melted the middle of the stack at 5000 K, held it at 3200 K for 4.5 ps, cooled it to 1400 K in 9 ps and then to 100 K, and relaxed it. r²SCAN in VASP at 420 eV (PAW, Γ point, dipole correction) then relaxed it for up to 12 steps, towards 0.12 eV/Å. Atoms tagged 0 stayed where the potentials put them, and those tagged 2 moved as one body. A threshold shift is the vacuum step of a blank, which is the same stack with a layer of HfO₂, less this stack's. The learned potential is poor for open 4f shells, so it melted Y in place of Gd, and only the DFT relaxation tells the two apart. There Gd is trivalent, with its 4f electrons held in the core, so their levels are left out of the gap. Our DFT code has no PAW file of Eu, Gd or Yb with 4f in the core, so VASP calculated these cells. The undoped ones are our DFT code's.", "check_against_measurements": "This method missed its check: for six elements, differences between mean shifts were 0.32 V off, where 0.25 was allowed and predicting no change gives 0.44. That supports a large change's direction, and not its size. The other quantities are unchecked. No measured shift was compared for Ce. Measured with Gd alone, in other stacks: about −0.35 V from a cap of unknown dose, though +0.11 V without the gate's silicon overlayer (Caraveo-Frescas et al., Applied Physics Letters, 2012).", "limits": "There is no silicon channel, gate metal or fixed charge, and the layer was put at the interface by hand. The potentials have no explicit long-range electrostatics. PET-MAD's energies favour large dipoles more than r²SCAN's do, so it probably exaggerates differences between layers. The slab's free faces can set its gap. The melt's height is fixed by an assumed volume for each oxide, which the added thickness mostly repeats.", "note": "This is one small glass. Its step scatters from glass to glass by 0.6 to 1.2 V, depending on the layer, so only the mean of many is a prediction. A state's shares are of its weight inside VASP's PAW spheres, and another division would give other shares.", "zero_of_the_shifts": "The blank only adds HfO₂ to HfO₂, which should shift nothing, yet its vacuum step lies 0.26 ± 0.05 V from that of the stack with no layer, for an unknown cause. So the zero of these shifts is unsure by about that much, and those from the blank were mostly more negative than the measured ones.", "threshold_shift_of_all_cells_V": {"mean": -0.508, "standard_error": 0.065, "cells": 121, "mean_from_the_stack_with_no_layer": -0.233}, "r2SCAN": {"vacuum_step_hafnia_less_silica_eV": -0.63, "slab_gap_eV": 0.923, "highest_filled_state_shares": {"O": 0.94, "Si": 0.0, "Hf": 0.06, "Ce": 0.0, "Gd": 0.0}, "lowest_empty_state_shares": {"O": 0.01, "Si": 0.0, "Hf": 0.0, "Ce": 0.99, "Gd": 0.0}, "threshold_shift_V": -0.346, "largest_force_left_eV_per_angstrom": 0.117, "dopants": {"Ce": {"effective_coordination_number": 5.42, "oxygen_bond_angstrom": 2.272, "share_of_its_oxygens_on_Si": 0.34, "share_of_its_oxygens_on_Hf": 0.66}, "Gd": {"effective_coordination_number": 5.39, "oxygen_bond_angstrom": 2.3, "share_of_its_oxygens_on_Si": 0.7, "share_of_its_oxygens_on_Hf": 0.3}}, "Si_O_Si_bridges": 41, "oxygens_on_one_Si": 15, "O_O_bonds": 0}, "structure_from_the_learned_potentials": {"cell_angstrom": [10.5, 10.5, 30.0], "elements": "O O O O O O Si O Si Si Si O O O O O Si Si Si O O O O O O Si Si Si O O O Si O O O O Si O O O O Si O O O O Si Si O O Si Si O O Si O O O O O Si Si Si Si O O O Si O O O Si O O Hf O O Hf O Hf O O O Hf O Hf O O O O Hf O Hf Hf Hf Hf O O O O O O Hf O O O Hf O Hf O O O O Hf O O Hf Hf O O O Hf O O Hf O Hf O O O Hf Hf O O O Hf Hf O O O O Hf O O O O O Ce Ce Ce O Gd O Ce O O O Gd O O O O O Ce Ce O O", "tags": "10111001101101000101001001100010000101111001000010001111001111100101010121112212222122111221211121121122211112112222121221122112211122122111222111111111111111111111111", "positions_angstrom": [[7.946, 2.699, 10.026], [5.072, 6.774, 6.724], [4.3, 4.23, 10.888], [6.669, 1.027, 15.673], [9.361, 8.932, 11.679], [7.881, 7.636, 6.387], [1.552, 8.604, 6.73], [5.171, 6.751, 10.3], [4.022, 5.605, 10.133], [4.148, 9.952, 6.562], [7.759, 9.43, 11.427], [5.192, 6.881, 15.957], [2.979, 3.093, 6.631], [8.56, 4.742, 14.631], [3.766, 5.393, 8.454], [9.77, 1.144, 8.819], [4.413, 2.364, 6.863], [4.154, 6.831, 14.694], [8.202, 1.289, 9.223], [1.109, 6.298, 13.149], [1.189, 4.68, 8.213], [5.832, 3.13, 6.555], [2.667, 10.42, 13.202], [2.469, 7.542, 7.594], [9.342, 5.638, 5.666], [1.496, 6.891, 11.676], [3.501, 0.897, 14.172], [9.357, 4.074, 6.113], [6.7, 7.83, 8.579], [0.802, 9.751, 7.593], [0.654, 6.628, 10.328], [0.252, 5.694, 9.074], [4.373, 0.968, 6.015], [9.897, 6.681, 8.074], [2.63, 5.498, 6.131], [7.318, 5.404, 9.772], [3.447, 0.871, 9.016], [0.094, 7.911, 15.269], [0.754, 9.948, 10.186], [2.952, 6.432, 11.142], [7.506, 7.831, 10.947], [7.42, 2.819, 6.835], [1.883, 1.278, 8.833], [8.273, 4.394, 11.972], [0.444, 3.66, 6.025], [4.423, 2.023, 8.451], [1.805, 4.212, 6.756], [0.62, 0.262, 8.832], [3.784, 0.508, 10.544], [3.784, 10.035, 8.155], [9.432, 7.019, 6.534], [6.34, 7.835, 7.001], [3.02, 2.453, 14.332], [9.807, 4.605, 9.835], [6.739, 6.919, 9.913], [6.126, 9.452, 12.012], [8.34, 2.939, 5.427], [7.462, 1.465, 7.768], [2.605, 7.126, 15.264], [1.472, 8.499, 12.012], [9.307, 0.801, 13.495], [8.332, 4.259, 10.354], [8.107, 3.747, 13.44], [3.541, 6.37, 7.179], [8.438, 3.956, 7.511], [7.77, 0.013, 10.136], [2.795, 9.296, 5.857], [1.052, 6.712, 14.765], [5.598, 9.187, 6.437], [7.983, 0.038, 12.864], [0.24, 7.899, 5.99], [0.288, 9.62, 11.678], [7.831, 3.049, 22.555], [4.384, 3.991, 16.876], [6.038, 5.827, 20.624], [3.148, 0.05, 19.122], [7.831, 10.05, 22.556], [3.992, 1.296, 23.052], [2.055, 8.13, 18.979], [1.327, 6.544, 24.148], [7.875, 1.298, 24.512], [10.359, 6.546, 22.754], [10.358, 3.046, 22.756], [8.127, 2.954, 20.453], [2.622, 4.795, 24.524], [1.328, 3.044, 24.148], [9.144, 1.272, 21.032], [4.255, 5.268, 14.185], [0.202, 3.046, 16.725], [7.874, 4.797, 24.511], [6.582, 3.044, 24.142], [7.207, 1.255, 19.558], [9.245, 4.796, 23.04], [0.498, 4.28, 19.612], [2.893, 6.506, 20.108], [8.761, 10.161, 19.844], [0.181, 1.295, 24.568], [4.055, 4.95, 20.933], [9.476, 0.224, 14.973], [5.435, 1.294, 24.573], [7.677, 3.42, 16.882], [10.076, 5.474, 18.217], [1.328, 10.044, 24.148], [0.18, 4.796, 24.57], [2.581, 6.548, 22.566], [3.617, 8.291, 20.969], [9.378, 4.613, 16.505], [9.226, 8.329, 18.228], [7.248, 1.632, 17.453], [10.357, 10.045, 22.757], [1.511, 2.516, 19.735], [4.413, 1.377, 20.823], [5.106, 10.045, 22.76], [6.581, 6.544, 24.141], [2.622, 1.298, 24.525], [5.434, 8.294, 24.573], [9.625, 9.318, 16.376], [9.245, 1.295, 23.04], [0.381, 10.449, 19.631], [2.58, 3.05, 22.565], [7.832, 6.549, 22.555], [5.312, 0.08, 19.476], [6.433, 4.001, 20.062], [2.622, 8.297, 24.522], [3.994, 8.295, 23.051], [2.459, 2.071, 17.456], [9.543, 6.93, 19.64], [5.434, 4.795, 24.573], [7.874, 8.296, 24.51], [9.4, 8.476, 20.9], [2.057, 9.621, 20.394], [0.551, 1.492, 18.135], [0.18, 8.294, 24.57], [5.106, 3.045, 22.76], [0.9, 6.163, 20.386], [6.582, 10.044, 24.142], [9.245, 8.295, 23.04], [9.294, 4.676, 20.855], [6.904, 9.278, 19.508], [8.976, 0.466, 17.784], [5.106, 6.544, 22.759], [3.992, 4.794, 23.052], [2.58, 10.051, 22.566], [9.543, 2.872, 18.983], [4.52, 8.052, 13.69], [4.96, 6.63, 19.214], [0.957, 10.235, 16.969], [4.015, 9.382, 11.888], [6.682, 7.663, 17.758], [2.942, 9.339, 17.121], [8.985, 2.382, 13.504], [4.559, 3.406, 12.849], [5.276, 1.544, 18.128], [6.312, 9.965, 14.484], [7.598, 6.57, 19.635], [6.505, 3.584, 13.757], [4.916, 1.065, 13.325], [6.151, 4.782, 15.767], [7.685, 6.006, 16.855], [2.405, 4.798, 18.781], [4.94, 9.242, 17.828], [7.601, 8.897, 16.007], [0.689, 5.343, 15.558], [2.454, 3.77, 16.209], [3.719, 2.942, 19.351], [0.119, 0.465, 12.581], [3.888, 0.038, 15.503]]}, "structure_after_r2SCAN": {"cell_angstrom": [10.5, 10.5, 30.0], "elements": "O O O O O O Si O Si Si Si O O O O O Si Si Si O O O O O O Si Si Si O O O Si O O O O Si O O O O Si O O O O Si Si O O Si Si O O Si O O O O O Si Si Si Si O O O Si O O O Si O O Hf O O Hf O Hf O O O Hf O Hf O O O O Hf O Hf Hf Hf Hf O O O O O O Hf O O O Hf O Hf O O O O Hf O O Hf Hf O O O Hf O O Hf O Hf O O O Hf Hf O O O Hf Hf O O O O Hf O O O O O Ce Ce Ce O Gd O Ce O O O Gd O O O O O Ce Ce O O", "tags": "10111001101101000101001001100010000101111001000010001111001111100101010121112212222122111221211121121122211112112222121221122112211122122111222111111111111111111111111", "positions_angstrom": [[7.939, 2.693, 10.014], [5.072, 6.774, 6.724], [4.34, 4.194, 10.825], [6.839, 0.855, 15.519], [9.435, 8.876, 11.562], [7.881, 7.636, 6.387], [1.552, 8.604, 6.73], [5.212, 6.723, 10.299], [4.063, 5.581, 10.105], [4.148, 9.952, 6.562], [7.824, 9.374, 11.385], [5.367, 6.771, 15.805], [2.979, 3.093, 6.631], [8.709, 4.612, 14.518], [3.766, 5.393, 8.454], [9.77, 1.144, 8.819], [4.413, 2.364, 6.863], [4.302, 6.686, 14.568], [8.202, 1.289, 9.223], [1.215, 6.188, 13.067], [1.189, 4.68, 8.213], [5.832, 3.13, 6.555], [2.747, 10.274, 13.18], [2.469, 7.542, 7.594], [9.342, 5.638, 5.666], [1.552, 6.847, 11.626], [3.629, 0.742, 14.116], [9.357, 4.074, 6.113], [6.7, 7.83, 8.579], [0.802, 9.751, 7.593], [0.671, 6.62, 10.309], [0.252, 5.694, 9.074], [4.373, 0.968, 6.015], [9.897, 6.681, 8.074], [2.63, 5.498, 6.131], [7.324, 5.374, 9.686], [3.447, 0.871, 9.016], [0.26, 7.806, 15.125], [0.857, 9.891, 10.137], [3.001, 6.431, 11.069], [7.563, 7.762, 10.936], [7.42, 2.819, 6.835], [1.883, 1.278, 8.833], [8.294, 4.414, 11.904], [0.444, 3.66, 6.025], [4.423, 2.023, 8.451], [1.805, 4.212, 6.756], [0.62, 0.262, 8.832], [3.805, 0.531, 10.547], [3.784, 10.035, 8.155], [9.432, 7.019, 6.534], [6.34, 7.835, 7.001], [3.155, 2.296, 14.272], [9.825, 4.584, 9.81], [6.77, 6.888, 9.89], [6.182, 9.388, 11.936], [8.34, 2.939, 5.427], [7.462, 1.465, 7.768], [2.759, 6.979, 15.158], [1.528, 8.439, 11.986], [9.392, 0.718, 13.428], [8.342, 4.253, 10.295], [8.208, 3.66, 13.322], [3.541, 6.37, 7.179], [8.438, 3.956, 7.511], [7.794, -0.003, 10.122], [2.795, 9.296, 5.857], [1.199, 6.585, 14.672], [5.598, 9.187, 6.437], [8.073, -0.112, 12.856], [0.24, 7.899, 5.99], [0.363, 9.554, 11.614], [8.166, 2.818, 22.303], [4.584, 3.817, 16.802], [6.356, 5.624, 20.417], [3.392, -0.18, 18.953], [8.165, 9.819, 22.304], [4.327, 1.064, 22.8], [2.302, 7.925, 18.788], [1.662, 6.313, 23.895], [8.209, 1.066, 24.26], [10.694, 6.315, 22.502], [10.693, 2.815, 22.504], [8.408, 2.737, 20.234], [2.956, 4.564, 24.272], [1.662, 2.813, 23.896], [9.451, 1.068, 20.789], [4.364, 5.12, 14.074], [0.463, 2.898, 16.57], [8.209, 4.566, 24.258], [6.916, 2.813, 23.89], [7.464, 1.05, 19.368], [9.579, 4.564, 22.788], [0.752, 4.086, 19.402], [3.172, 6.29, 19.948], [9.03, 9.951, 19.673], [0.516, 1.064, 24.316], [4.357, 4.736, 20.688], [9.652, 0.206, 14.914], [5.769, 1.063, 24.321], [7.914, 3.201, 16.718], [10.32, 5.284, 18.029], [1.662, 9.813, 23.896], [0.515, 4.565, 24.318], [2.915, 6.317, 22.314], [3.895, 8.074, 20.731], [9.563, 4.436, 16.366], [9.481, 8.164, 18.03], [7.491, 1.422, 17.275], [10.692, 9.813, 22.505], [1.769, 2.33, 19.544], [4.682, 1.155, 20.608], [5.44, 9.814, 22.508], [6.916, 6.312, 23.889], [2.956, 1.067, 24.273], [5.769, 8.062, 24.321], [9.82, 9.209, 16.225], [9.579, 1.064, 22.788], [0.663, 10.255, 19.42], [2.914, 2.818, 22.313], [8.166, 6.317, 22.303], [5.572, -0.123, 19.285], [6.753, 3.819, 19.837], [2.957, 8.066, 24.27], [4.328, 8.063, 22.799], [2.691, 1.882, 17.288], [9.828, 6.745, 19.413], [5.769, 4.563, 24.321], [8.208, 8.065, 24.258], [9.74, 8.276, 20.678], [2.289, 9.405, 20.226], [0.806, 1.303, 17.973], [0.515, 8.062, 24.318], [5.44, 2.813, 22.508], [1.186, 5.961, 20.154], [6.916, 9.812, 23.89], [9.58, 8.063, 22.788], [9.589, 4.458, 20.637], [7.157, 9.085, 19.348], [9.22, 0.285, 17.631], [5.44, 6.313, 22.507], [4.327, 4.563, 22.8], [2.914, 9.82, 22.314], [9.812, 2.681, 18.768], [4.643, 7.915, 13.564], [5.258, 6.443, 19.019], [1.196, 10.051, 16.79], [4.064, 9.305, 11.783], [6.914, 7.503, 17.617], [3.151, 9.114, 16.998], [9.07, 2.292, 13.303], [4.666, 3.232, 12.72], [5.526, 1.368, 17.966], [6.385, 9.737, 14.424], [7.889, 6.402, 19.452], [6.62, 3.439, 13.656], [5.014, 0.872, 13.226], [6.322, 4.6, 15.665], [7.901, 5.806, 16.734], [2.657, 4.591, 18.577], [5.22, 9.09, 17.621], [7.813, 8.756, 15.844], [0.834, 5.216, 15.446], [2.622, 3.637, 16.11], [3.982, 2.741, 19.15], [0.192, 0.398, 12.496], [4.091, -0.139, 15.405]]}, "run_times": ["melt and quench of 2 cells with the learned potential PET-MAD, 64 runs (167 atoms): 2,707 to 6,148 s each on 4 vCPUs (AMD EPYC, Intel Xeon).", "r²SCAN relaxation in VASP, 127 runs (167 atoms): 1,610 to 22,745 s each on 16 vCPUs (AMD EPYC, Intel Xeon).", "HSE06 single point in VASP, 4 runs (167 atoms): 1,684 to 2,945 s each on 16 vCPUs (AMD EPYC, Intel Xeon).", "r²SCAN relaxation in VASP, with no result as it passed its time limit: 24,004 s on 16 vCPUs (Intel Xeon)."]}